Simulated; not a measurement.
{"formula": "Mg2Pd2CuZn5", "space_group": "P4/mbm", "property": "orbital make-up of the electronic states", "method": {"name": "r²SCAN, with Löwdin's projections of the states", "program": "our DFT code", "known_error": "In our tests on 61 crystals, our DFT code and VASP agreed within 0.05 eV on a centre and 1 point on a share nine times in ten, but another choice of orbitals often changes a share by 10 to 60% of itself, and typically moves a centre by 0.1 eV, or by 0.3 for an early metal's d and 0.7 for a metal's p."}, "notes": ["Our DFT code projects the states on free atoms' orbitals, made orthogonal by Löwdin's method, and our own script averages over energy, so counts and shares are approximate.", "A shell's centre is the mean energy of the middle 80% of its filled states, over all its element's atoms, and its marks are the means around their 10% and 90% points. Its count includes its share of the bonds, so a formally empty shell has one too.", "In our tests against measurement (in arXiv:1505.05245 and arXiv:2007.11150), r²SCAN put the d states of Zn and Cd 1.6 to 3.2 eV too high.", "Energies are from the Fermi level, and states are counted down to −12 eV, or −17 for Zn 3d. A shell may have gaps between its marks, so its centre is a mean and needn't be a level. Weight in a distant band can pull a mark far out, and the centre too.", "Densities of states are of both spins, and are converged to about 5%, except beside narrow peaks and in dips. Those at the Fermi level are averaged over about 0.1 eV, so beside a steep edge they take in its tail."], "caution": "Some of these results are doubtful; see the notes after them.", "values": {"filled_shells": {"Pd 4d": {"electrons_per_atom": 9.6, "centre_eV": -3.72, "lower_mark_eV": -5.4, "upper_mark_eV": -2.6}, "Cu 3d": {"electrons_per_atom": 9.8, "centre_eV": -3.26, "lower_mark_eV": -3.9, "upper_mark_eV": -2.7}, "Zn 3d": {"electrons_per_atom": 10.0, "centre_eV": -7.69, "lower_mark_eV": -8.1, "upper_mark_eV": -7.2}}, "states_at_the_fermi_level_per_eV_per_atom": 0.3, "mean_states_per_eV_per_atom_in_ranges_from_the_fermi_level": {"−1.5 to 0 eV": 0.29, "−0.3 to 0 eV": 0.27, "0 to 0.3 eV": 0.32, "0 to 1.5 eV": 0.3}, "shares_at_the_fermi_level_percent": {"Pd 4d": 9, "Cu 3d": 3, "Zn 3d": 1, "the rest": 87}, "states_at_the_fermi_level_per_eV_per_atom_of_its_element": {"Pd 4d": 0.13, "Cu 3d": 0.099, "Zn 3d": 0.006}}, "structure": {"cell": {"a": 8.981, "c": 3.864}, "sites": [["Mg", "4g", 0.1716, 0.6716, 0], ["Pd", "4g", 0.3748, 0.8748, 0], ["Cu", "2a", 0, 0, 0], ["Zn", "2c", 0, 0.5, 0.5], ["Zn", "8j", 0.0699, 0.1918, 0.5]], "relaxed_in": "r²SCAN", "starting_structure": "a calculated one from the Alexandria database"}, "ground_state": {"method": "r²SCAN", "program": "our DFT code", "energy_above_hull_meV_per_atom": 107, "magnetic_order": "none"}, "notes_on_the_results": {"notes": ["Within 1.5 eV of the Fermi level the density of states, per eV and atom and averaged over about 0.1 eV, is highest (0.35) at −1.05 eV. Within 1.5 eV of the Fermi level it is lowest (0.22) at the upper end of that range.", "The rest of the states lies in shells that aren't named, such as most elements' outer s, or in no orbital, as between the atoms. At the Fermi level it is so large that the named shells are a poor description. Most metals' empty p shells aren't projected on, so their neighbours' counts and shares take in part of that weight."]}, "run_times": {"this_property": ["Our DFT code, r²SCAN single point with density of states (20 atoms, 144 k-points, 1,088-point k-mesh for the density of states): 99 s on 16 vCPUs (Intel Xeon)."]}}